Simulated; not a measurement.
{"formula": "Pb2IrF8", "space_group": "C2/m", "property": "relaxed structure and formation energy", "method": {"name": "r²SCAN", "program": "The DFT code, and the DFT code for spin–orbit coupling, in r²SCAN's locally collinear form", "known_error": "On oxides and halides in our tests, it missed measured formation enthalpies by 0.07 eV per atom and volumes by 1% on average. Its competing phases and elements may have used any of our builds. Put on one zero, their energies agreed within 0.13 meV per atom in nine of ten, but about one magnetic run in fifty ended in another state."}, "notes": ["A learned potential took the relaxation's first steps, and DFT finished it. No distortion of lower symmetry was looked for, except any that an order of spins or orbitals brings, so the crystal may be unstable against one.", "The values with spin–orbit coupling rest on a further run, with no atom moved and the spins started along c. All the others leave it out. In our tests on four compounds of Pb, formation energies lay 0.12 eV per atom below measured enthalpies on average without the coupling, and 0.03 below with it.", "The hull is built from a list of measured and predicted phases of these elements, in the same method. Most of those were relaxed by a learned potential and then loosely by DFT, which in a few left the potential's cell as it was.", "In our tests the cohesive energies of 22 transition metals missed by 0.4 eV per atom on average, and a compound carries its elements' errors in proportion.", "Without spin–orbit coupling, which lowers free atoms of Tl, Pb, Bi and Po, the cohesive energy is too high.", "A label such as F1 counts that element's sites, in the structure's order.", "The formation energy is relative to fcc Pb, fcc Ir and F₂ molecules.", "Its two gaps alone don't show whether spin–orbit coupling has inverted the bands.", "The magnetic orders were compared without spin–orbit coupling, which is strong on Ir, and can change which is lowest.", "r²SCAN can choose the wrong magnetic order, or give one to a crystal that really has none."], "caution": "Some of these results are doubtful; see the notes after them.", "structure": {"cell": {"a": 10.451, "b": 7.632, "c": 4.764, "beta": 109.14}, "sites": [["Pb", "4i", 0.3436, 0, 0.6529], ["Ir", "2a", 0, 0, 0], ["F", "4i", 0.1176, 0, 0.766], ["F", "4i", 0.4183, 0, 0.1888], ["F", "8j", 0.12, 0.1788, 0.2489]], "relaxed_in": "r²SCAN", "before_relaxation": {"source": "a guess, made by putting other elements into another crystal's structure, and relaxing or resizing it with learned potentials", "space_group": "C2/m", "cell": {"a": 10.404, "b": 7.624, "c": 4.777, "beta": 109.5}, "sites": [["Pb", "4i", 0.3423, 0, 0.6457], ["Ir", "2a", 0, 0, 0], ["F", "4i", 0.1188, 0, 0.7701], ["F", "4i", 0.4171, 0, 0.1888], ["F", "8j", 0.1218, 0.1778, 0.2532]]}}, "values": {"formation_energy_eV_per_atom": -2.184, "energy_above_hull_meV_per_atom": 3, "cohesive_energy_eV_per_atom": 3.98, "band_gap_eV": 0.42, "gap_is_direct": false, "least_direct_gap_eV": 0.53, "density_g_per_cm3": 7.02, "volume_Å3_per_atom": 16.32, "magnetic_order": "ferromagnetic", "kind_of_order_is_decided_in_this_method": false, "net_moment_μB_per_formula_unit": 1.0, "formation_energy_with_spin_orbit_eV_per_atom": -2.144, "band_gap_with_spin_orbit_eV": 0.71, "dimensions_of_bonding": 3, "is_polar": false, "nearest_neighbours_Å": {"Ir–F": 1.91, "Pb–F": 2.35}, "neighbours": {"Pb": "8 F at 2.35 to 2.84 Å [distorted PbF₈ triangular dodecahedron]", "Ir": "6 F (2 at 1.91 and 4 at 1.97 Å) [IrF₆ octahedron, angles 87 to 93°]", "F1": "1 Ir at 1.91 Å and 1 Pb at 2.59 Å (Ir–F–Pb 158°)", "F2": "3 Pb (1 at 2.35, 1 at 2.41 and 1 at 2.57 Å)", "F3": "1 Ir at 1.97 Å and 2 Pb at 2.50 and 2.84 Å"}, "shortest_distances_of_other_pairs_Å": {"Pb–Pb": 3.81, "Pb–Ir": 3.9}, "lowest_mixture_of_other_formulas": [{"formula": "PbIrF6", "space_group": "P-1", "share_of_atoms": 0.727, "formation_energy_eV_per_atom": -2.047, "structure_is_from": "our own calculations"}, {"formula": "PbF2", "space_group": "Fm-3m", "share_of_atoms": 0.273, "formation_energy_eV_per_atom": -2.557, "structure_is_from": "the Materials Project"}], "energy_above_that_mixture_meV_per_atom": 3}, "notes_on_the_results": {"notes": ["The lowest orders that were compared lie within 1 meV per magnetic atom of each other, so in this method the crystal would order only below about 10 K, if at all, unless other pairs of spins couple more strongly.", "Through its 8 F, Pb shares edges with 4 Pb and 1 Ir, and corners with 2 Pb and 3 Ir. Through its 6 F, Ir shares edges with 2 Pb, and corners with 6 Pb.", "Learned potentials relaxed some other structures of this formula and put them higher, and DFT didn't calculate them, so one may still be lower.", "The relaxed crystal is itself among the listed phases, one built by analogy with a form of Pb₂RhF₈.", "The magnetic order is undecided, since the lowest states are too close to rank with confidence.", "The band gap is indirect, from the zone-boundary point k = (1, 0, 0) to the zone-boundary point k = (0, 0, 0.5). Both edges of the gap belong to the minority spin. The least direct gap within one spin lies at a point near k = (0.65, 0, 0). Here k is in the reciprocal axes of the conventional cell.", "Without a U, the gap in r²SCAN of a compound with moments on an open d shell can be several times too narrow.", "Spin–orbit coupling takes its largest spin moment from 0.50 to 0.03 μB.", "The two runs' gaps are 0.71 eV with the coupling and 0.44 eV without it. The gap with the coupling is given as it stands, so its difference from the ground state's own gap includes the change of PAW data. The spins' common axis was held where it started, and another may be lower in energy.", "With spin–orbit coupling, Ir's spin density can point many ways within each atom, and r²SCAN has no unique form for that. The run with it takes the locally collinear form, which follows the spin's direction at each point. The gap and Ir's spin can depend strongly on that choice, and on the code. The projected form, which is the DFT code's default and takes only the spin along one axis, tends to give narrower gaps, and the multicollinear form wider ones. None is known to be the most accurate. We haven't tested this form's energies or densities of states against another code."]}, "run_times": {"relaxation_and_ground_state": ["The learned potential PET-MAD, first guess at the structure, which DFT may not use (11 atoms): 10 s on 4 vCPUs (AMD EPYC).", "r²SCAN single point, 6 runs (11 atoms): from 8 s (75 k-points, light settings) to 16 s (75 k-points, spin-polarised, light settings) on 4 vCPUs, summing to 67 s.", "r²SCAN single point, 6 runs (spin-polarised): from 7 s (22 atoms, 40 k-points, light settings) to 11 s (11 atoms, 256 k-points) on 16 vCPUs, summing to 54 s.", "r²SCAN relaxation, 4 runs (spin-polarised): from 12 s (11 atoms, 224 k-points, 2 steps) to 31 s (22 atoms, 128 k-points, 2 steps) on 16 vCPUs (AMD EPYC), summing to 75 s.", "r²SCAN single point with band energies, 2 runs (11 atoms, 256 k-points, spin-polarised): 10 s (bands at 32 k-points) and 18 s (bands at 221 k-points) on 16 vCPUs (AMD EPYC).", "r²SCAN single point with band energies (11 atoms, 75 k-points, bands at 18 k-points, spin-polarised): 30 s on 4 vCPUs (Intel Xeon).", "r²SCAN+SOC single point with band energies (11 atoms, 75 k-points, bands at 18 k-points, with a search for the band edges over many further k-points): 4.0 min on 4 vCPUs (Intel Xeon).", "Together these used 65 vCPU-minutes."]}}